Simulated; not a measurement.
{"formula": "La2HCl3", "space_group": "C2/m", "property": "orbital make-up of the electronic states", "method": {"name": "r²SCAN+rVV10, with Löwdin's projections of the states", "program": "our DFT code", "known_error": "In our tests on 61 crystals, our DFT code and VASP agreed within 0.05 eV on a centre and 1 point on a share nine times in ten, but another choice of orbitals often changes a share by 10 to 60% of itself, and typically moves a centre by 0.1 eV, or by 0.3 for an early metal's d and 0.7 for a metal's p."}, "notes": ["Our DFT code projects the states on free atoms' orbitals, made orthogonal by Löwdin's method, and our own script averages over energy, so counts and shares are approximate.", "A shell's centre is the mean energy of the middle 80% of its filled states, over all its element's atoms, and its marks are the means around their 10% and 90% points. Its count includes its share of the bonds, so a formally empty shell has one too.", "Energies are from the valence-band top, and states are counted down to −12 eV, or −17 for La 5d and Cl 3p. A shell may have gaps between its marks, so its centre is a mean and needn't be a level. Weight in a distant band can pull a mark far out, and the centre too.", "The shares of the highest filled and the lowest empty state are means over any states that are degenerate with them. Those within 0.3 eV can differ, since a flatter band nearby can outweigh that state.", "The rest of the states lies in shells that aren't named, such as most elements' outer s, or in no orbital, as between the atoms. Most metals' empty p shells aren't projected on, so their neighbours' counts and shares take in part of that weight.", "The d shell of La is wide enough to take in part of the neighbours' states, so its weight in the filled states can be too high.", "The f shell of La is empty in the free atom, so its count is mixed in from other states, and its weight in the filled states depends much on the projection.", "r²SCAN puts the empty f levels of La too low, so their share of the lowest empty states can be too high.", "The remaining notes are on the crystal's structure and ground state.", "r²SCAN+rVV10 can choose the wrong magnetic order, or give one to a crystal that really has none."], "caution": "The crystal's structure or ground state is in some doubt; see the notes after the results.", "structure": {"cell": {"a": 16.161, "b": 4.063, "c": 10.501, "beta": 117.3}, "sites": [["La", "4i", 0.1047, 0, 0.4602], ["La", "4i", 0.3617, 0, 0.202], ["H", "4i", 0.065, 0, 0.6556], ["Cl", "4i", 0.1581, 0, 0.0084], ["Cl", "4i", 0.2604, 0, 0.3732], ["Cl", "4i", 0.4499, 0, 0.7598]], "relaxed_in": "r²SCAN+rVV10", "starting_structure": "a calculated one from the Alexandria database"}, "values": {"filled_shells": {"La 5d": {"electrons_per_atom": 1.8, "centre_eV": -3.61, "lower_mark_eV": -6.7, "upper_mark_eV": -0.2}, "La 4f": {"electrons_per_atom": 0.2, "centre_eV": -3.0, "lower_mark_eV": -6.1, "upper_mark_eV": -0.1}, "H 1s": {"electrons_per_atom": 1.1, "centre_eV": -4.79, "lower_mark_eV": -6.0, "upper_mark_eV": -4.5}, "Cl 3p": {"electrons_per_atom": 5.3, "centre_eV": -5.83, "lower_mark_eV": -6.8, "upper_mark_eV": -5.0}}, "shares_within_0.3_eV_of_the_valence_band_top_percent": {"La 5d": 73, "La 4f": 14, "Cl 3p": 5, "the rest": 8}, "shares_within_0.3_eV_of_the_conduction_band_bottom_percent": {"La 5d": 67, "La 4f": 24, "Cl 3p": 4, "the rest": 6}, "shares_of_the_highest_filled_state_percent": {"La 5d": 69, "La 4f": 16, "Cl 3p": 6, "H 1s": 1, "the rest": 9}, "shares_of_the_lowest_empty_state_percent": {"La 5d": 81, "La 4f": 11, "Cl 3p": 3, "the rest": 5}}, "ground_state": {"method": "r²SCAN+rVV10", "program": "our DFT code", "energy_above_hull_meV_per_atom": 45, "magnetic_order": "antiferromagnetic"}, "notes_on_the_results": {"notes": ["The remaining notes are on the crystal's structure and ground state.", "In r²SCAN+rVV10, a gap as narrow as this crystal's is often half the real one, or less."]}, "run_times": {"this_property": ["Our DFT code, r²SCAN+rVV10 single point with density of states (12 atoms, 8×8×8 k-mesh, 15×15×15 k-mesh for the density of states, spin-polarised): 15 min on 16 vCPUs (Intel Xeon)."]}}